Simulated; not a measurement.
{"material": "Hf0.5Zr0.5O2 with Ce on 9.38% of the cation sites, stress-free", "series": ["Hf0.5Zr0.5O2 with 3 X on cation sites, in a cell of 32 formula units, stress-free: the element X changes", "Hf0.5Zr0.5O2 with n Ce on cation sites, in a cell of 32 formula units, stress-free: the number n changes", "Fluorite oxides with 3 Ce on cation sites, in a cell of 32 formula units, stress-free: the host changes"], "method": "Plane-wave PAW DFT in our DFT code, with static nuclei, in a neutral periodic cell of 32 formula units, Zr15Hf14Ce3O64. Structures were searched with the learned potential PET-MAD, which also proposed the steps, and relaxed on r²SCAN+rVV10's forces at the k-point (¼, ¼, ¼). Values in r²SCAN, PBEsol and LDA are each relaxed again in that functional, on its own lattice, and HSE06's are single points on the r²SCAN+rVV10 structures. Energies, gaps and charges are taken on four k-points that include Γ, after a search for lower electronic states, which also tries spin in the main method, and in the others if the gap is narrow. A gap is between the last filled and the first empty level there, a defect's included. The smooth cutoff is centred at 570 eV, or 510 eV in HSE06. The cell's edges are free and its angles held, but for the monoclinic phase's own. The polar phase's long axis is a, its polar and spacer layers alternate along b, and its polar axis is c. Space groups are those of the pure oxides. Each phase was tested for a plateau by relaxing its atoms further, towards 0.001 eV/Å, and then its cell if they moved, and any fall of over 0.5 meV per formula unit was kept. The cations are in one fixed quasi-random arrangement. Coordinations are Hoppe's effective ones, with their weighted bond lengths. The search for the tetragonal phase leans against forms in which Hf and Zr lose their eighth bond, and of two searches for a sevenfold phase, one that keeps it whole is preferred to one that half collapses. Two cells' levels are lined up by the mean electrostatic potential at their O atoms. There is no vibrational, surface or interface energy.", "known_errors": ["The checks against measurements give mean differences, for r²SCAN+rVV10 unless another method is named. Our marks were set beforehand. A value's is in brackets, and changes between compositions or stresses have to be within 50% of their size, with 80% going the right way.", "The polar phase's lattice constants, against measured ones of HfO2 with Ce, Y or Zr and of ZrO2: 0.6% off on 16 values (mark 1%). This met our marks.", "The HSE06 gap, against a film of Hf0.5Zr0.5O2: 6% too high on 1 value (mark 10%). This met our marks.", "The tetragonal phase's energy over the monoclinic's at 0 K, against the heats of that change in hot HfO2 and ZrO2: 28% too high on 2 values (mark 30%); the change is 98% off. This missed our marks.", "Whether the dopants with which one lab found a high remanent polarisation (Y, La, Sr, Ba, Nd, Sm and Er) favour polar over monoclinic HfO2, at 6.25%, more than those with a low one (Al, Ga, In, Mg, Co and Ni): 42 of 42 pairs go the right way. This met our marks. The order within either group wasn't tested.", "Which way HfO2's phases move with more Y, Sr, Ba, Mg or Ce, against experiment: 5 of 6 go the right way. This met our marks. The wrong one is Mg's.", "Other dopants weren't checked, nor the effects of vacancies or strain.", "VASP's r²SCAN+rVV10 differs by 6% on 23 energies (of 36 meV per formula unit on average).", "In undoped crystals, on 33 energies (of 47 meV per formula unit on average), the differences from the RPA are 6% for r²SCAN+rVV10, 33% for r²SCAN, 13% for PBEsol, 35% for LDA and 50% for HSE06.", "A doped cell's stress-free phases are searched twice, the second time harder. So a lower form may remain.", "Another quasi-random arrangement of the dopants changed 84 energies between phases by 24% on average, and 28 meV per formula unit at most."], "energy_over_the_polar_phase_meV_per_formula_unit": {"monoclinic (P2₁/c)": {"r²SCAN+rVV10": -16.3, "r²SCAN": -34.0, "PBEsol": -35.2, "LDA": -20.8, "HSE06": -46.7, "methods_agree_on_the_sign": "yes"}, "antipolar orthorhombic (Pbca)": {"r²SCAN+rVV10": -10.7, "r²SCAN": -6.9, "PBEsol": -8.0, "LDA": -9.8, "HSE06": -4.4, "methods_agree_on_the_sign": "yes"}, "tetragonal (P4₂/nmc)": {"r²SCAN+rVV10": 31.3, "r²SCAN": 35.8, "PBEsol": 26.7, "LDA": 11.0, "HSE06": 34.9, "methods_agree_on_the_sign": "yes"}}, "lowest_of_these": {"r²SCAN+rVV10": "monoclinic", "r²SCAN": "monoclinic", "PBEsol": "monoclinic", "LDA": "monoclinic", "HSE06": "monoclinic"}, "r²SCAN+rVV10_over_the_polar_phase_in_two_other_quasi_random_arrangements_searched_once_meV_per_formula_unit": [{"monoclinic": -17.6, "antipolar": -11.6, "tetragonal": 35.9}, {"monoclinic": -15.3, "antipolar": -10.0, "tetragonal": 34.5}], "changes": {"from": "Hf0.5Zr0.5O2, stress-free", "the monoclinic (P2₁/c) phase's energy over the polar phase's, in meV per formula unit": {"r²SCAN+rVV10": 22.6, "r²SCAN": 21.7, "PBEsol": 21.2, "LDA": 23.4, "HSE06": 18.9, "methods_agree_on_the_sign": "yes"}, "the antipolar orthorhombic (Pbca) phase's energy over the polar phase's, in meV per formula unit": {"r²SCAN+rVV10": 6.1, "r²SCAN": 6.1, "PBEsol": 6.0, "LDA": 6.1, "HSE06": 6.1, "methods_agree_on_the_sign": "yes"}, "the tetragonal (P4₂/nmc) phase's energy over the polar phase's, in meV per formula unit": {"r²SCAN+rVV10": -22.6, "r²SCAN": -20.6, "PBEsol": -23.8, "LDA": -28.2, "HSE06": -19.3, "methods_agree_on_the_sign": "yes"}, "the polar phase's gap, in eV": {"r²SCAN+rVV10": -2.24, "r²SCAN": -2.28, "PBEsol": -1.97, "LDA": -1.93, "HSE06": -1.77, "methods_agree_on_the_sign": "yes"}, "the polar phase's last filled and first empty levels, in eV": {"HSE06": [0.02, -1.75]}}, "phases": {"polar orthorhombic (Pca2₁)": {"search": "PET-MAD relaxed 51 starts, of which 51 kept this phase, and r²SCAN+rVV10 refined 2.", "r²SCAN+rVV10": {"a_b_c_A": [5.279, 5.081, 5.109], "volume_per_cation_site_A3": 34.26, "by_element": {"Ce": {"coordination": 6.7, "bond_A": 2.267, "bader_charge_e": 2.41}, "Hf": {"coordination": 6.8, "bond_A": 2.136, "bader_charge_e": 2.73}, "Zr": {"coordination": 6.7, "bond_A": 2.148, "bader_charge_e": 2.69}, "O": {"coordination": 3.4, "bond_A": 2.15, "bader_charge_e": -1.34}}, "mean_anion_shifts_from_fluorite_A": {"tetragonal_along_a": 0.346, "polar_along_c": 0.272, "antipolar_along_c": 0.272}, "rms_shift_from_the_pure_phase_A": 0.08}, "r²SCAN": {"a_b_c_A": [5.295, 5.092, 5.123]}, "PBEsol": {"a_b_c_A": [5.268, 5.075, 5.102]}, "LDA": {"a_b_c_A": [5.222, 5.038, 5.061]}, "gap_eV": {"r²SCAN+rVV10": 2.34, "r²SCAN": 2.3, "PBEsol": 2.06, "LDA": 2.12, "HSE06": 3.95}}, "monoclinic (P2₁/c)": {"search": "PET-MAD relaxed 51 starts, of which 51 kept this phase, and r²SCAN+rVV10 refined 2.", "r²SCAN+rVV10": {"a_b_c_A": [5.316, 5.156, 5.237], "angles_deg": [90.0, 90.0, 99.0], "volume_per_cation_site_A3": 35.45, "by_element": {"Ce": {"coordination": 6.7, "bond_A": 2.251, "bader_charge_e": 2.41}, "Hf": {"coordination": 6.7, "bond_A": 2.132, "bader_charge_e": 2.72}, "Zr": {"coordination": 6.7, "bond_A": 2.145, "bader_charge_e": 2.68}, "O": {"coordination": 3.4, "bond_A": 2.148, "bader_charge_e": -1.34}}}, "r²SCAN": {"a_b_c_A": [5.365, 5.184, 5.224], "angles_deg": [90.0, 90.0, 99.2]}, "PBEsol": {"a_b_c_A": [5.328, 5.161, 5.218], "angles_deg": [90.0, 90.0, 99.5]}, "LDA": {"a_b_c_A": [5.266, 5.116, 5.19], "angles_deg": [90.0, 90.0, 99.3]}, "gap_eV": {"r²SCAN+rVV10": 2.45, "r²SCAN": 2.4, "PBEsol": 2.16, "LDA": 2.23, "HSE06": 4.06}, "last_filled_and_first_empty_levels'_shifts_from_the_polar_phase_eV": {"HSE06": [-0.01, 0.1]}}, "antipolar orthorhombic (Pbca)": {"search": "PET-MAD relaxed 51 starts, of which 51 kept this phase, and r²SCAN+rVV10 refined 2.", "r²SCAN+rVV10": {"a_b_c_A": [5.265, 5.057, 5.11], "volume_per_cation_site_A3": 34.02, "by_element": {"Ce": {"coordination": 6.8, "bond_A": 2.266, "bader_charge_e": 2.41}, "Hf": {"coordination": 6.9, "bond_A": 2.139, "bader_charge_e": 2.73}, "Zr": {"coordination": 6.8, "bond_A": 2.152, "bader_charge_e": 2.69}, "O": {"coordination": 3.4, "bond_A": 2.152, "bader_charge_e": -1.34}}}, "r²SCAN": {"a_b_c_A": [5.275, 5.071, 5.124]}, "PBEsol": {"a_b_c_A": [5.256, 5.052, 5.102]}, "LDA": {"a_b_c_A": [5.216, 5.014, 5.061]}, "gap_eV": {"r²SCAN+rVV10": 2.46, "r²SCAN": 2.41, "PBEsol": 2.18, "LDA": 2.24, "HSE06": 4.06}, "last_filled_and_first_empty_levels'_shifts_from_the_polar_phase_eV": {"HSE06": [-0.11, 0.01]}}, "tetragonal (P4₂/nmc)": {"search": "PET-MAD relaxed 51 starts, of which 51 kept this phase, and r²SCAN+rVV10 refined 2.", "r²SCAN+rVV10": {"a_b_c_A": [5.207, 5.098, 5.106], "volume_per_cation_site_A3": 33.88, "by_element": {"Ce": {"coordination": 7.7, "bond_A": 2.301, "bader_charge_e": 2.42}, "Hf": {"coordination": 6.5, "bond_A": 2.139, "bader_charge_e": 2.73}, "Zr": {"coordination": 6.8, "bond_A": 2.162, "bader_charge_e": 2.7}, "O": {"coordination": 3.4, "bond_A": 2.164, "bader_charge_e": -1.34}}, "rms_shift_from_the_pure_phase_A": 0.08, "share_of_Hf_and_Zr_with_eight_bonds_of_those_that_vacancies_allow": 1}, "r²SCAN": {"a_b_c_A": [5.237, 5.109, 5.116]}, "PBEsol": {"a_b_c_A": [5.185, 5.089, 5.099]}, "LDA": {"a_b_c_A": [5.115, 5.049, 5.065]}, "gap_eV": {"r²SCAN+rVV10": 2.62, "r²SCAN": 2.56, "PBEsol": 2.32, "LDA": 2.39, "HSE06": 4.12}, "last_filled_and_first_empty_levels'_shifts_from_the_polar_phase_eV": {"HSE06": [-0.19, -0.02]}}, "non-polar orthorhombic (Pbcn)": {"search": "PET-MAD relaxed 51 starts, of which 51 kept this phase, and r²SCAN+rVV10 refined 2.", "not_found": "In r²SCAN+rVV10 it relaxed to a structure nearer to the tetragonal phase. It ended 0.08 Å rms from the pure tetragonal phase, with 0 atoms over 0.7 Å from its sites, and 6% of the way to the polar phase. That end lies at +31.3 meV per formula unit from the polar phase."}}, "r²SCAN+rVV10_structure_of_the_polar_phase": {"cell_A": [[10.559, 0.0, 0.0], [0.0, 10.161, 0.0], [0.0, 0.0, 10.218]], "fractional_positions": {"Ce": "0.0102 0.0014 0.0051; 0.2403 0.5018 0.2540; 0.5104 0.5025 0.5053", "Hf": "0.0150 0.0099 0.4990; 0.9827 0.2431 0.7501; 0.0140 0.5097 0.5036; 0.9836 0.7381 0.2522; 0.2645 0.2377 0.4993; 0.2649 0.7490 0.5037; 0.4849 0.2375 0.2424; 0.4843 0.2390 0.7520; 0.5164 0.5081 0.9988; 0.4867 0.7453 0.2505; 0.7341 0.0104 0.7483; 0.7649 0.2456 0.0005; 0.7681 0.2405 0.5002; 0.7643 0.7388 0.9990", "Zr": "0.9829 0.2444 0.2527; 0.0146 0.5105 0.9969; 0.9844 0.7415 0.7456; 0.2376 0.0080 0.2517; 0.2328 0.0110 0.7466; 0.2652 0.2392 0.9937; 0.2340 0.5096 0.7499; 0.2675 0.7400 0.0005; 0.5182 0.0077 0.9978; 0.5164 0.0113 0.4985; 0.4863 0.7463 0.7529; 0.7347 0.0098 0.2497; 0.7337 0.5100 0.2483; 0.7369 0.5080 0.7520; 0.7655 0.7442 0.4992", "O": "0.1372 0.1446 0.1281; 0.1162 0.1460 0.3765; 0.1317 0.1473 0.6238; 0.1193 0.1500 0.8700; 0.0622 0.4072 0.1744; 0.1750 0.4068 0.4433; 0.0649 0.4124 0.6849; 0.1843 0.4115 0.9305; 0.1276 0.6517 0.1223; 0.1123 0.6479 0.3809; 0.1341 0.6453 0.6245; 0.1162 0.6435 0.8726; 0.0719 0.9075 0.1971; 0.1852 0.9163 0.4383; 0.0650 0.9118 0.6785; 0.1881 0.9059 0.9238; 0.3863 0.1013 0.1216; 0.3679 0.1075 0.3731; 0.3832 0.1114 0.6221; 0.3678 0.1055 0.8708; 0.3219 0.3312 0.1657; 0.4153 0.3435 0.4054; 0.3255 0.3484 0.6675; 0.4330 0.3415 0.9240; 0.3928 0.6131 0.1223; 0.3653 0.6240 0.3772; 0.3788 0.6173 0.6316; 0.3671 0.6054 0.8769; 0.3194 0.8414 0.1794; 0.4338 0.8471 0.4282; 0.3187 0.8470 0.6782; 0.4354 0.8410 0.9296; 0.6340 0.1454 0.1235; 0.6155 0.1475 0.3741; 0.6351 0.1473 0.6252; 0.6154 0.1449 0.8749; 0.5642 0.4101 0.1780; 0.6846 0.4046 0.4254; 0.5729 0.4058 0.6932; 0.6842 0.4123 0.9348; 0.6353 0.6453 0.1249; 0.6215 0.6523 0.3725; 0.6367 0.6472 0.6305; 0.6161 0.6443 0.8778; 0.5708 0.9098 0.1787; 0.6842 0.9135 0.4295; 0.5669 0.9141 0.6803; 0.6865 0.9091 0.9267; 0.8777 0.1157 0.1303; 0.8665 0.1067 0.3774; 0.8846 0.1068 0.6247; 0.8588 0.1144 0.8707; 0.8157 0.3446 0.1775; 0.9312 0.3428 0.4298; 0.8189 0.3423 0.6755; 0.9322 0.3411 0.9277; 0.8823 0.6083 0.1247; 0.8671 0.6065 0.3752; 0.8836 0.6075 0.6246; 0.8652 0.6037 0.8754; 0.8246 0.8481 0.1701; 0.9322 0.8428 0.4286; 0.8168 0.8441 0.6778; 0.9300 0.8292 0.9224"}}, "run_times": ["one phase's search with PET-MAD, and its r²SCAN+rVV10 relaxations in our DFT code, 15 runs (96 atoms): 215 to 392 s each on 4 vCPUs (AMD EPYC).", "one phase's search with PET-MAD, and its r²SCAN+rVV10 relaxations in our DFT code, 5 runs (96 atoms): 154 to 323 s each on 8 vCPUs (AMD EPYC).", "tighter r²SCAN+rVV10 relaxations of the phases in our DFT code, 12 runs (96 atoms): 70 to 497 s each on 8 vCPUs (AMD EPYC, Intel Xeon).", "r²SCAN+rVV10 single points in our DFT code, with a search for lower electronic states and Bader charges (96 atoms): 1,247 s on 8 vCPUs (AMD EPYC).", "the phases, bands and saddle relaxed again in r²SCAN, in our DFT code, with steps from PET-MAD (96 atoms): 2,216 s on 4 vCPUs (AMD EPYC).", "tighter r²SCAN relaxations of the phases in our DFT code (96 atoms): 213 s on 8 vCPUs (AMD EPYC).", "r²SCAN single points in our DFT code, with a search for lower electronic states (96 atoms): 591 s on 8 vCPUs (AMD EPYC).", "the phases, bands and saddle relaxed again in PBEsol, in our DFT code, with steps from PET-MAD (96 atoms): 1,427 s on 4 vCPUs (AMD EPYC).", "tighter PBEsol relaxations of the phases in our DFT code (96 atoms): 152 s on 8 vCPUs (AMD EPYC).", "PBEsol single points in our DFT code, with a search for lower electronic states (96 atoms): 318 s on 8 vCPUs (AMD EPYC).", "the phases, bands and saddle relaxed again in LDA, in our DFT code, with steps from PET-MAD (96 atoms): 2,973 s on 4 vCPUs (AMD EPYC).", "tighter LDA relaxations of the phases in our DFT code (96 atoms): 204 s on 8 vCPUs (Intel Xeon).", "LDA single points in our DFT code, with a search for lower electronic states (96 atoms): 326 s on 8 vCPUs (AMD EPYC).", "HSE06 single points in our DFT code, with a search for lower electronic states, 2 runs (96 atoms): 106 to 110 s each on one H100.", "r²SCAN+rVV10 single points in our DFT code, with a search for lower electronic states, 2 runs (96 atoms): 189 to 196 s each on 8 vCPUs (AMD EPYC).", "r²SCAN+rVV10 single points in our DFT code, with a search for lower electronic states (96 atoms): 102 s on 16 vCPUs (AMD EPYC)."]}